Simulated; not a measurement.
{"formula": "La(SH)3", "space_group": "P6_3/m", "property": "electric field gradients and quadrupole couplings", "method": {"name": "r²SCAN", "program": "dft", "known_error": "In our tests on 74 crystals, 83 quadrupole couplings of various elements lay typically 10% from the measured ones, and within 25% four times in five, though small ones can be far off."}, "notes": ["The gradients are for atoms at rest. Vzz is the tensor's principal value of largest size. A coupling is the size of eQVzz/h, for the isotope's tabulated quadrupole moment Q (Stone, IAEA, INDC(NDS)-0833, 2021).", "Our tests had no ²H.", "The remaining notes are on the crystal's structure and ground state.", "The gap in r²SCAN is typically 20 to 30% too narrow, by our tests."], "structure": {"cell": {"a": 8.043, "c": 4.456}, "sites": [["La", "2c", "1/3", "2/3", 0.25], ["H", "6h", 0.25, 0.1089, 0.25], ["S", "6h", 0.4026, 0.0834, 0.25]], "relaxed_in": "r²SCAN", "starting_structure": "a calculated one, made by putting other elements into a structure from the Materials Project or the Crystallography Open Database and relaxing it with the learned potential PET-OMat"}, "values": {"sites": {"La": {"Vzz_1e21_V_per_m2": -4.08, "asymmetry": 0.0, "Vzz_axis": "along c", "isotope": "139La", "quadrupole_coupling_size_MHz": 20.3, "highest_NQR_line_MHz": 4.36}, "H": {"Vzz_1e21_V_per_m2": 2.28, "asymmetry": 0.01, "isotope": "2H", "quadrupole_coupling_size_MHz": 0.158, "highest_NQR_line_MHz": 0.119}, "S": {"Vzz_1e21_V_per_m2": 16.9, "asymmetry": 0.1, "isotope": "33S", "quadrupole_coupling_size_MHz": 28.4, "highest_NQR_line_MHz": 14.2}}}, "ground_state": {"method": "r²SCAN", "program": "dft", "energy_above_hull_meV_per_atom": 0, "magnetic_order": "none"}, "run_times": {"this_property": ["r²SCAN single point with electric field gradients (14 atoms, 225 k-points): 12 s on 4 vCPUs (Intel Xeon)."]}}